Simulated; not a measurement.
{"formula": "V5O9", "space_group": "P-1", "property": "magnetic ground state among collinear orders", "method": {"name": "r²SCAN", "program": "dft", "known_error": "On oxides and halides that come out as metals without a U in our tests, it told rightly whether a magnet has a net moment or is an antiferromagnet in 25 of 44, and gave moments to 32 of 38 that have no magnetic order. Its competing phases and elements may have used any of our builds. Put on one zero, their energies agreed within 0.13 meV per atom in nine of ten, but about one magnetic run in fifty ended in another state."}, "notes": ["The moments are spins alone, and a site's is that within a sphere whose radius is about 0.4 of its atom's shortest bond.", "A label such as V4 counts that element's sites, in the structure's order.", "The polarisation is averaged over about 0.1 eV.", "Without a U, r²SCAN can turn an insulating oxide or halide with moments into a metal.", "r²SCAN can give a metal moments that are too large, or that the real one lacks, and can choose the wrong order."], "caution": "Some of these results are doubtful; see the notes after them.", "values": {"magnetic_order": "ferromagnetic", "kind_of_order_is_decided_in_this_method": true, "net_moment_μB_per_formula_unit": 7.0, "magnetisation_T": 0.58, "site_moments_μB": {"V4": 1.09, "V3": 0.89, "V2": 1.29, "V1": 1.26, "V5": 1.12, "V6": 1.2, "O5": -0.06, "O4": -0.1, "O3": -0.08, "O2": -0.08, "O1": -0.11, "O7": -0.09}, "spin_polarisation_at_fermi_level_percent": 100, "whole_band_gap_of_the_insulating_spin_eV": 3.33, "list_of_orders": [{"order": "parallel spins", "energy_meV_per_magnetic_atom": 0}, {"order": "spins opposed in all of the V3–V4 pairs at 2.77 Å, none of the V3–V6 pairs at 2.96 Å, none of the V4–V5 pairs at 3.00 Å, none of the V2–V4 pairs at 3.42 Å, none of the V4–V6 pairs at 3.48 Å and none of the V2–V5 pairs at 3.55 Å", "energy_meV_per_magnetic_atom": 20}, {"order": "spins opposed in none of the V3–V4 pairs at 2.77 Å, all of the V3–V6 pairs at 2.96 Å, none of the V4–V5 pairs at 3.00 Å, none of the V2–V4 pairs at 3.42 Å, none of the V4–V6 pairs at 3.48 Å and none of the V2–V5 pairs at 3.55 Å", "energy_meV_per_magnetic_atom": 30}]}, "structure": {"cell": {"a": 5.484, "b": 6.984, "c": 8.365, "alpha": 69.44, "beta": 74.99, "gamma": 70.58}, "sites": [["V", "1a", 0, 0, 0], ["V", "1c", 0, 0.5, 0], ["V", "2i", 0.2769, 0.1786, 0.5766], ["V", "2i", 0.28, 0.677, 0.5785], ["V", "2i", 0.3424, 0.666, 0.2016], ["V", "2i", 0.3502, 0.1569, 0.205], ["O", "2i", 0.0274, 0.6863, 0.7593], ["O", "2i", 0.059, 0.705, 0.419], ["O", "2i", 0.0894, 0.6921, 0.0788], ["O", "2i", 0.2581, 0.9654, 0.1393], ["O", "2i", 0.2853, 0.9918, 0.7999], ["O", "2i", 0.312, 0.9694, 0.46], ["O", "2i", 0.375, 0.3478, 0.9779], ["O", "2i", 0.4068, 0.3507, 0.3234], ["O", "2i", 0.4198, 0.3656, 0.6337]], "relaxed_in": "r²SCAN", "starting_structure": "a calculated one from the Materials Project"}, "ground_state": {"method": "r²SCAN", "program": "dft", "energy_above_hull_meV_per_atom": 0}, "notes_on_the_results": {"notes": ["By their coarse meshes of k-points, the list's energies can be several meV off.", "The crystal's relaxation began in space group P1 with 28 atoms in the primitive cell, and ended within 0.03 Å of the higher symmetry of space group P-1.", "This is the lowest state found from 48 collinear starts. The list's distances and energies, per V, are from rougher runs with fewer k-points, on the structure relaxed from parallel spins. With the two compared states relaxed and with the full k-points, the best other state lies 17.5 meV per V higher. The list leaves out further states, from +45 up.", "It is a half-metal, with its gap in the minority spin."]}}